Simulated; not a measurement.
{"formula": "Na2BaU2O7", "space_group": "I4/mmm", "property": "effective masses", "method": {"name": "r²SCAN+U without spin–orbit coupling or phonons, as the bare bands' conductivity masses, averaged over each edge's carriers at 300 K", "program": "The DFT code and BoltzTraP2 26.3.1"}, "notes": ["A carrier's mass is the harmonic mean over directions.", "The distance to the next band is the least at one k-point, among the states within 0.1 eV of the edge.", "The moments are held in their order, which a real crystal may have lost at 300 K. Another order, even of nearly the same energy, can halve or double a heavy mass.", "Values are capped at 50 mₑ. A heavier mass is only rough, and the interpolation's noise can make it far too light.", "These masses can depend strongly on the U, and with the same U two codes differed by a quarter in one of our tests. Real carriers in such a crystal may hop as small polarons, which are left out.", "In reality an actinide's 5f bands are much changed by spin–orbit coupling and by correlation, which are left out, so the figures for any edge that is made of them are only a rough guide.", "The remaining notes are on the crystal's structure and ground state.", "The ground state's moments on uranium are the spins alone, without the orbital moments that spin–orbit coupling brings. The real moments on uranium, and their order, may be quite different, or they may vanish.", "In our tests on UO₂, CeO₂ and CeF₃, the gap in r²SCAN+U was about 1 to 3 eV too narrow (against the measured gaps in Chen and Kaltsoyannis, J. Phys. Chem. C 126, 11426, 2022; Lukens et al., Chemical Science, 2023; and Itoh et al., Journal of Luminescence, 2009).", "With spin–orbit coupling a gap in r²SCAN+U is usually too narrow, so it needn't be nearer the real one than the gap without.", "r²SCAN+U can choose the wrong magnetic order, or give one to a crystal that really has none."], "caution": "Some of these results are doubtful; see the notes after them.", "structure": {"cell": {"a": 4.37, "c": 20.006}, "sites": [["Na", "4d", 0, 0.5, 0.25], ["Ba", "2a", 0, 0, 0], ["U", "4e", 0, 0, 0.3907], ["O", "2b", 0, 0, 0.5], ["O", "4e", 0, 0, 0.29], ["O", "8g", 0, 0.5, 0.0987]], "relaxed_in": "r²SCAN+U (U = 1 eV on uranium)", "starting_structure": "a calculated one from the Alexandria database"}, "values": {"electron_mass_mₑ": 5.0, "electron_masses_by_direction_mₑ": {"in the ab plane": 3.4, "along c": "over 50"}, "electron_density_of_states_mass_mₑ": 16, "effective_density_of_conduction_states_at_300_K_per_cm3": 1.6e+21, "distance_to_the_next_conduction_band_of_its_spin_eV": 0.0, "hole_mass_mₑ": "over 50", "hole_masses_by_direction_mₑ": {"in the ab plane": "over 50", "along c": "over 50"}, "hole_density_of_states_mass_mₑ": 37, "effective_density_of_valence_states_at_300_K_per_cm3": 5.6e+21, "distance_to_the_next_valence_band_of_its_spin_eV": 0.0}, "ground_state": {"method": "r²SCAN+U", "program": "dft", "energy_above_hull_meV_per_atom": 4, "magnetic_order": "antiferromagnetic"}, "notes_on_the_results": {"notes": ["Electrons: 3.35 mₑ in the ab plane and 2200 along c, with a harmonic mean of 5.03. Their density-of-states mass, with all bands and valleys, is 16.2 mₑ. Three bands of one spin meet at the edge, to within 5 meV.", "Holes: 120 mₑ in the ab plane and 51000 along c, with a harmonic mean of 170. Their density-of-states mass, with all bands and valleys, is 36.6 mₑ. Two bands of one spin meet at the edge, to within 5 meV.", "The magnetic cell is twice as large as the crystal's primitive cell. That folds the bands, so the next band can be the same one, brought from another wavevector."], "on_the_method": {"known_error": "We have no test on magnets or on bands as narrow as its electrons' and holes', whose masses depend strongly on the functional and the U, and whose real carriers often hop as small polarons."}}, "run_times": {"this_property": ["r²SCAN+U single point with band energies, 6 runs (24 atoms, 100 k-points, spin-polarised): from 32 s (bands at 35 k-points) to 97 s (bands at 320 k-points) on 16 vCPUs, summing to 6.8 min.", "BoltzTraP2, band interpolation and Boltzmann transport (24 atoms, 24 bands, 434 irreducible k-points): 11 s on 4 vCPUs (AMD EPYC).", "Together these used 1.8 vCPU-hours."]}}